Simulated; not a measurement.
{"formula": "NaSi3BO8", "space_group": "P-1", "property": "relaxed structure and ground state", "method": {"name": "rVV10", "program": "VASP 6.6.1", "in_general": "The crystal is relaxed with density functional theory in VASP, a plane-wave PAW code, using rVV10, a nonlocal van der Waals functional, with spin. DFT starts from a learned potential's guess (PET-MAD or PET-OMat) where that lies near the starting structure, and from the starting structure too where the guess goes far. A few collinear magnetic orders are tried wherever a moment survives, and the relaxation keeps the starting symmetry unless such an order lowers it. All this is at 0 K, for perfectly ordered crystals, without zero-point energy, spin–orbit coupling or a Hubbard U. VASP gives the energies, forces and stresses, and our own optimiser moves the atoms and the cell, with the stress corrected for the finite cutoff."}, "values": {"volume_Å3_per_atom": 11.51, "density_g_per_cm3": 2.73, "formation_energy_eV_per_atom": -2.733, "band_gap_eV": 4.93, "least_direct_gap_eV": 5.04, "magnetic_order": "none"}, "structure": {"cell": {"a": 6.868, "b": 7.231, "c": 7.492, "alpha": 115.71, "beta": 100.64, "gamma": 106.85}, "sites": [["Na", "2i", 0.131, 0.2633, 0.2472], ["Si", "2i", 0.2092, 0.8164, 0.196], ["Si", "2i", 0.32, 0.8005, 0.5993], ["Si", "2i", 0.354, 0.5441, 0.8165], ["B", "2i", 0.222, 0.1716, 0.8519], ["O", "2i", 0.0036, 0.141, 0.8724], ["O", "2i", 0.2019, 0.705, 0.3463], ["O", "2i", 0.2129, 0.9399, 0.7514], ["O", "2i", 0.2329, 0.6498, 0.9785], ["O", "2i", 0.2715, 0.275, 0.7269], ["O", "2i", 0.2746, 0.5651, 0.6046], ["O", "2i", 0.3822, 0.3126, 0.0754], ["O", "2i", 0.4167, 0.0652, 0.3283]], "relaxed_in": "rVV10", "starting_structure": "a measured one from the Crystallography Open Database", "before_relaxation": {"space_group": "P-1", "cell": {"a": 6.808, "b": 7.206, "c": 7.439, "alpha": 115.3, "beta": 100.71, "gamma": 106.94}, "sites": [["Na", "2i", 0.133, 0.2657, 0.2507], ["Si", "2i", 0.2097, 0.8155, 0.1962], ["Si", "2i", 0.3203, 0.8046, 0.601], ["Si", "2i", 0.3544, 0.5492, 0.8202], ["B", "2i", 0.2215, 0.1737, 0.8505], ["O", "2i", 0.0037, 0.144, 0.8714], ["O", "2i", 0.206, 0.7088, 0.3492], ["O", "2i", 0.2116, 0.9438, 0.746], ["O", "2i", 0.2336, 0.651, 0.9812], ["O", "2i", 0.2733, 0.2833, 0.7303], ["O", "2i", 0.2757, 0.5744, 0.6118], ["O", "2i", 0.3829, 0.309, 0.0718], ["O", "2i", 0.4171, 0.0601, 0.3241]]}}, "measured": ["Measured at an unlisted temperature: a = 6.808 Å, b = 7.206 Å, c = 7.439 Å, α = 115.30°, β = 100.71° and γ = 106.94° (Fleet, American Mineralogist 77, 76, 1992; COD 9001401). The relaxed volume is 1.6% larger. In the measured cell, the relaxed fractional coordinates put every atom within 0.07 Å of its measured place."], "notes_on_the_results": {"notes": ["Relaxed NaSi₃BO₈: space group P-1, 26 atoms in the primitive cell, 11.51 Å³ per atom, 2.73 g/cm³", "Neighbours: Na has 7 O (5 at 2.37 to 2.46 and 2 at 2.81 to 2.87 Å) [1 more O at 3.13 Å]. Si1, Si2 and Si3 have 4 O at 1.61 to 1.67 Å [SiO₄ tetrahedron, angles 103 to 115°]. B has 4 O (1 at 1.46, 1 at 1.49 and 2 at 1.50 Å). O1 has 1 B at 1.50 Å, 1 Si at 1.62 Å (B–O–Si 142°) and 2 Na at 2.43 and 2.46 Å. O2 and O8 have 2 Si at 1.63 to 1.64 Å (135 to 145° apart) and 1 Na at 2.81 to 2.87 Å. O3 and O7 have 1 B at 1.49 to 1.50 Å, 1 Si at 1.61 to 1.63 Å (B–O–Si 134 to 138°) and 1 Na at 2.37 to 2.40 Å. O4 has 2 Si at 1.62 and 1.64 Å (158° apart). O5 has 1 B at 1.46 Å and 1 Si at 1.63 Å (B–O–Si 124°). O6 has 2 Si at 1.66 and 1.67 Å (127° apart) and 1 Na at 2.37 Å. The shortest Na–B distance is 2.97 Å, Si–Si 2.98 Å, Na–Si 3.26 Å and Na–Na 3.58 Å.", "Formation energy: −2.733 eV per atom, from bcc Na (space group Im-3m), Si (space group Fd-3m), α-rhombohedral B (space group R-3m) and O₂ molecules.", "Magnetism: no moments survive from a start with parallel spins.", "Band gap (rVV10): 4.93 eV, indirect, from the zone-boundary point k = (0.5, −0.5, 0) to Γ. The least direct gap is 5.04 eV, at Γ. Here k is in the reciprocal axes of the conventional cell."]}, "run_times": {"this_calculation": ["The learned potential PET-MAD, first guess at the structure, which DFT may not use (26 atoms): 19 s on 4 vCPUs (Intel Xeon).", "VASP, rVV10 single point, 2 runs (26 atoms): 65 s (3×3×3 k-mesh, spin-polarised, light settings) and 2.5 min (80 k-points) on 32 vCPUs (AMD EPYC).", "The learned potential PET-OMat, finite-difference Hessian to precondition DFT's relaxation (26 atoms): 17 s on 4 vCPUs (AMD EPYC).", "VASP, rVV10 relaxation (26 atoms, 3×3×3 k-mesh, 4 steps): 4.2 min on 32 vCPUs (AMD EPYC).", "VASP, rVV10 single point with band energies (26 atoms, 36 k-points, bands at 184 k-points): 5.1 min on 32 vCPUs (AMD EPYC).", "Together these used 6.9 vCPU-hours."]}}